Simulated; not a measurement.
{"formula": "BaCu8P4", "space_group": "I4/m", "property": "vacancy", "of": {"defect": "Cu vacancy", "site": ["Cu", "8h", 0.0128, 0.3664, 0], "charge": 0}, "method": {"name": "r²SCAN supercell, relaxed in a fixed cell", "program": "dft", "known_error": "In 25 pure metals the vacancy's energy was 0.3 eV from the measured one on average and up to 1.1 eV off; no alloy or metallic compound was checked, and of magnetic compounds only two oxides, whose O vacancies were 0.3 and 0.9 eV too high."}, "notes": ["It is in a supercell of 65 atoms that repeats every 10.1 Å.", "In the compound the chemical potential of Cu is at most its element's, and wherever it is lower, the vacancy costs less by as much.", "An element's sites are numbered in the order in which the structure lists them."], "values": {"formation_energy_with_its_atom_put_in_its_element_eV": 0.56, "the_same_with_no_atom_moved_eV": 0.75, "element_as": "fcc Cu (space group Fm-3m)", "change_of_net_moment_muB": 0.0}, "structure": {"cell": {"a": 10.145, "c": 3.835}, "sites": [["Ba", "2a", 0, 0, 0], ["Cu", "8h", 0.0128, 0.3664, 0], ["Cu", "8h", 0.2286, 0.6604, 0], ["P", "8h", 0.233, 0.4235, 0]], "relaxed_in": "r²SCAN", "starting_structure": "a measured one from the Crystallography Open Database"}, "ground_state": {"method": "r²SCAN", "program": "dft", "energy_above_hull_meV_per_atom": 0, "magnetic_order": "none"}, "notes_on_the_results": {"notes": ["Of the sites that DFT relaxed, the cheapest is Cu1.", "Relaxing moves the nearest atoms: 3 P by 0.04 Å inwards on average; 8 Cu by between 0.23 Å inwards and 0.02 Å outwards.", "A learned potential (PET-OMat) gave DFT its first guesses, and found no other low minimum by pushing the atoms around this vacancy. Also relaxed: Cu2, 0.04 eV higher (its largest move is Cu's 0.15 Å)."]}, "run_times": {"this_property": ["The learned potential PET-OMat, relaxations of a supercell with a vacancy (64 atoms, 2 defect positions): 28 s on 16 vCPUs (AMD EPYC).", "r²SCAN relaxation in a fixed cell, 3 runs (16 k-points): from 24 s (64 atoms, 4 steps) to 28 s (65 atoms, 5 steps) on 16 vCPUs (AMD EPYC), summing to 76 s.", "r²SCAN single point, 9 runs: from 18 s (64 atoms, 16 k-points) to 4.8 min (64 atoms, 144 k-points) on 16 vCPUs, summing to 13 min.", "r²SCAN single point (13 atoms, 80 k-points): 12 s on 4 vCPUs (Intel Xeon).", "Together these used 4.0 vCPU-hours.", "Its runs, timed or not, include those on the perfect crystal, but not any shared ones behind its element's energy."]}}